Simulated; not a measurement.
{"formula": "Rb2OsO2Cl4", "space_group": "I4/mmm", "property": "orbital make-up of the electronic states", "method": {"name": "r²SCAN+rVV10, with Löwdin's projections of the states", "program": "our DFT code", "known_error": "In our tests on 61 crystals, our DFT code and VASP agreed within 0.05 eV on a centre and 1 point on a share nine times in ten, but another choice of orbitals often changes a share by 10 to 60% of itself, and typically moves a centre by 0.1 eV, or by 0.3 for an early metal's d and 0.7 for a metal's p."}, "notes": ["Our DFT code projects the states on free atoms' orbitals, made orthogonal by Löwdin's method, and our own script averages over energy, so counts and shares are approximate.", "A shell's centre is the mean energy of the middle 80% of its filled states, over all its element's atoms, and its marks are the means around their 10% and 90% points. Its count includes its share of the bonds, so a formally empty shell has one too.", "What a shell has below the lowest energy that is counted, as in the 2s bands of N, O and F, is left out, so its count can be short.", "Energies are from the valence-band top, and states are counted down to −12 eV, or −17 for Rb 4p. A shell may have gaps between its marks, so its centre is a mean and needn't be a level. Weight in a distant band can pull a mark far out, and the centre too.", "The shares of the highest filled and the lowest empty state are means over any states that are degenerate with them. Those within 0.3 eV can differ, since a flatter band nearby can outweigh that state.", "The rest of the states lies in shells that aren't named, such as most elements' outer s, or in no orbital, as between the atoms. Most metals' empty p shells aren't projected on, so their neighbours' counts and shares take in part of that weight.", "These states are calculated without spin–orbit coupling, which would split Os 5d and Rb 4p.", "The remaining notes are on the crystal's structure and ground state.", "The gap in r²SCAN+rVV10 is typically 20 to 30% too narrow, by our tests."], "structure": {"cell": {"a": 6.993, "c": 9.041}, "sites": [["Rb", "4d", 0, 0.5, 0.25], ["Os", "2a", 0, 0, 0], ["O", "4e", 0, 0, 0.1919], ["Cl", "8h", 0.2427, 0.2427, 0]], "relaxed_in": "r²SCAN+rVV10", "starting_structure": "a calculated one, made by putting other elements into a structure from the Materials Project or the Crystallography Open Database and relaxing it with the learned potential PET-OMat"}, "values": {"filled_shells": {"Rb 4p": {"electrons_per_atom": 6.0, "centre_eV": -9.31, "lower_mark_eV": -9.4, "upper_mark_eV": -9.2}, "Os 5d": {"electrons_per_atom": 5.4, "centre_eV": -4.3, "lower_mark_eV": -5.8, "upper_mark_eV": -0.3}, "O 2p": {"electrons_per_atom": 4.6, "centre_eV": -3.24, "lower_mark_eV": -5.8, "upper_mark_eV": -1.6}, "Cl 3p": {"electrons_per_atom": 5.5, "centre_eV": -2.4, "lower_mark_eV": -4.6, "upper_mark_eV": -1.3}}, "shares_within_0.3_eV_of_the_valence_band_top_percent": {"Os 5d": 53, "Cl 3p": 45, "the rest": 2}, "shares_within_0.3_eV_of_the_conduction_band_bottom_percent": {"O 2p": 48, "Os 5d": 48, "Cl 3p": 2, "the rest": 3}, "shares_of_the_highest_filled_state_percent": {"Os 5d": 52, "Cl 3p": 48, "the rest": 1}, "shares_of_the_lowest_empty_state_percent": {"O 2p": 49, "Os 5d": 47, "the rest": 4}}, "ground_state": {"method": "r²SCAN+rVV10", "program": "our DFT code", "energy_above_hull_meV_per_atom": 4, "magnetic_order": "none"}, "notes_on_the_results": {"notes": ["The highest energy at which Rb 4p holds most of the states is −9.21 eV, and the next band begins 3.05 eV above that."]}, "run_times": {"this_property": ["Our DFT code, r²SCAN+rVV10 single point with density of states (9 atoms, 5×5×5 k-mesh, 11×11×11 k-mesh for the density of states): 26 s on 16 vCPUs (Intel Xeon)."]}}